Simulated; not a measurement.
{"formula": "HgCdS2", "space_group": "Pmn2_1", "property": "point defect", "of": {"defect": "Li on Hg's site"}, "method": {"name": "HSE06 supercell at one k-point, with the atoms held where r²SCAN+rVV10 left them after a search in PBEsol, and corrected for its size", "program": "VASP 6.6.1, with our DFT code for the band gap and the permittivities, and pydefect 0.10.1 for the correction", "known_error": "Only two deep acceptors' levels were checked, which were 0.06 and 0.13 eV deeper than measured."}, "notes": ["Charges from +1 to −1 were calculated, in a supercell of 48 atoms whose images lie 9.9 Å apart. There, at one mean-value k-point, away from Γ, VASP relaxed eight defect structures with PBEsol, and then, with r²SCAN+rVV10, the best at each charge that the defect held. A relaxation stops, often at its first step in the second functional, once it is predicted to gain under 4 meV more in the first or 8 meV in the second, and that gain is counted. One that runs out of steps may have up to 50 meV left. The size correction (after Kumagai and Oba) uses a static permittivity of 12.4 to 14.1 by axis.", "The remaining notes are on the crystal's structure and ground state.", "Without spin–orbit coupling, a narrow gap in r²SCAN+rVV10 of a compound of Sb, Te, Hg or Tl can be too wide as well as too narrow."], "caution": "Some of these results are doubtful; see the notes after them.", "values": {"host_band_gap_eV": 1.24, "stable_charges": [1, -1], "transition_levels": [{"charges": "+1/-1", "above_valence_band_eV": 0.36, "below_conduction_band_eV": 0.88}]}, "structure": {"cell": {"a": 4.162, "b": 7.18, "c": 6.78}, "sites": [["Hg", "2a", 0, 0.0849, 0], ["Cd", "2a", 0, 0.4174, 0.4981], ["S", "2a", 0, 0.0846, 0.6222], ["S", "2a", 0, 0.4207, 0.1242]], "relaxed_in": "r²SCAN+rVV10", "starting_structure": "a calculated one from the Alexandria database"}, "ground_state": {"method": "r²SCAN+rVV10", "program": "our DFT code", "energy_above_hull_meV_per_atom": 25, "magnetic_order": "none"}, "notes_on_the_results": {"notes": ["VASP then ran HSE06 on two of the defect's structures and on the perfect cell, with the atoms held. Those are the states that were stable in r²SCAN or might become so, and the hybrid hasn't tested any other charge. The valence-band top is the perfect cell's highest level, moved by r²SCAN's step from its k-point to the true top, and the gap of 1.2 eV is HSE06's by our DFT code. These values leave out spin–orbit coupling, which narrows the ground state's gap by 0.02 eV.", "As the Fermi level rises through the gap, the defect's charge goes from +1 to −1. (+1/−1) lies 0.36 eV above the valence-band top and 0.88 eV below the conduction-band bottom. It takes more than one electron at once (negative U), and there the charge 0 lies 0.31 eV higher by a hydrogen-like estimate.", "Counting from the valence-band top, the study from r²SCAN+rVV10's energies, in the same gap, has (+1/−1) at 0.21 eV.", "At a charge of −1, it has 4 S at 2.42 to 2.45 Å, where Hg had 4 S at 2.55 Å. At a charge of +1, it has 4 S at 2.31 to 2.40 Å, where Hg had 4 S at 2.55 Å, and lies 0.4 Å off the site, and 2 S atoms have moved 1.1 Å off their sites.", "Places off the site weren't searched at a charge of −1, and so small an ion may lie lower at one. This Li has no valence electron left to give once the defect's charge is −1, so at +1 the further holes are on the host's atoms, some of which may have formed a new bond. Only the nearest neighbours are listed, so longer bonds may be left out."]}, "run_times": {"this_property": ["Our DFT code, r²SCAN single point, 2 runs (8 atoms): 9 s (54 k-points) and 19 s (180 k-points) on 4 vCPUs (AMD EPYC).", "Our DFT code, r²SCAN single point with band energies (8 atoms, 128 k-points, bands at 142 k-points): 17 s on 16 vCPUs (AMD EPYC).", "Our DFT code, r²SCAN single point with band energies, 2 runs (8 atoms, bands at 4 k-points): 15 s (108 k-points) and 17 s (128 k-points) on 4 vCPUs (AMD EPYC).", "Our DFT code, HSE06 single point (8 atoms, 108 k-points): 58 s on 16 vCPUs (AMD EPYC).", "Our DFT code, r²SCAN DFPT Γ-point phonons, permittivity and Born charges with their ground state (8 atoms, 180 k-points, further k-points of its own for the field's response): 65 s on 16 vCPUs (AMD EPYC).", "pydefect, finite-size charge corrections, 9 runs: 1 to 3 s each on 4 vCPUs (AMD EPYC), summing to 18 s.", "Its runs, timed or not, include those on the perfect crystal, and the semilocal search for the defect's structures."]}}